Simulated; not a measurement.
{"formula": "CsLuS2", "space_group": "R-3m", "property": "dielectric response", "method": {"name": "r²SCAN perturbation theory for the field, and r²SCAN+rVV10 finite displacements for the vibrations, at 0 K", "program": "dft", "known_error": "In our tests against measurements, in r²SCAN, electronic permittivities of main-group and closed-shell compounds were typically 4% too high (65 crystals), and static ones under 20 were 4% off (85, mostly measured at room temperature)."}, "notes": ["The indices and the reflectance, at normal incidence, hold well below the gap and above the vibrations, and the polarisability is by Clausius and Mossotti's relation. A single permittivity is a mean over directions, and the single index and the reflectance follow from the mean electronic permittivity. The principal indices are listed lowest first, and the birefringence is their spread.", "Tensors have x along a and y in the plane of a and b, and a Born tensor is that of the atom at its site's listed position, with a row for each direction of the field.", "The listed frequencies are harmonic, at Γ and transverse, with each degenerate set given once. Stability away from Γ wasn't calculated.", "The remaining notes are on the crystal's structure and ground state.", "The gap in r²SCAN+rVV10 is typically 20 to 30% too narrow, by our tests."], "structure": {"cell": {"a": 3.97, "c": 23.994}, "sites": [["Cs", "3a", 0, 0, 0], ["Lu", "3b", 0, 0, 0.5], ["S", "6c", 0, 0, 0.2267]], "relaxed_in": "r²SCAN+rVV10", "starting_structure": "a calculated one from the Materials Project"}, "values": {"static_permittivity": 11.4, "electronic_permittivity": 4.77, "ionic_permittivity": 6.64, "refractive_index": 2.18, "principal_refractive_indices": [2.096, 2.226, 2.226], "birefringence": 0.13, "reflectance_below_the_gap": 0.138, "electronic_polarisability_Å3_per_formula_unit": 14.5, "static_permittivity_tensor": [[12.7, 0, 0], [0, 12.7, 0], [0, 0, 8.8]], "electronic_permittivity_tensor": [[4.95, 0, 0], [0, 4.95, 0], [0, 0, 4.39]], "born_charges_e": [{"site": "Cs", "mean": 1.47, "tensor": [[1.1, 0, 0], [0, 1.1, 0], [0, 0, 2.2]]}, {"site": "Lu", "mean": 3.42, "tensor": [[4.15, 0, 0], [0, 4.15, 0], [0, 0, 1.97]]}, {"site": "S", "mean": -2.45, "tensor": [[-2.62, 0, 0], [0, -2.62, 0], [0, 0, -2.09]]}], "infrared_active_frequencies_cm-1": [59, 108, 178, 241], "permittivity_that_each_adds": [0.06, 0.76, 5.11, 0.7], "other_optical_frequencies_cm-1": [219, 289], "highest_polar_longitudinal_frequency_cm-1": 297}, "ground_state": {"method": "r²SCAN+rVV10", "program": "dft", "energy_above_hull_meV_per_atom": 0, "magnetic_order": "none"}, "notes_on_the_results": {"notes": ["Of the 6.64 that the ions add to the mean permittivity, 5.11 comes from the vibration at 178 cm⁻¹ (kinetic energy 79% S and 20% Lu), 0.76 from that at 108 cm⁻¹ (64% Cs, 26% Lu and 10% S) and 0.70 from that at 241 cm⁻¹ (73% S and 27% Lu). The polar vibrations' mean frequency, weighted by what each adds and taken over inverse squares, is 166 cm⁻¹. That leaves out those under 108 cm⁻¹, which together add only 0.06.", "The lowest optical vibration's kinetic energy is 63% Cs and 33% Lu, and the highest one's 100% S.", "The structure's symmetry forbids piezoelectricity."]}, "run_times": {"this_property": ["r²SCAN+rVV10 finite-difference Γ-point phonons with their ground state (4 atoms, 100 k-points): 16 s on 4 vCPUs (AMD EPYC).", "r²SCAN DFPT permittivity and Born charges with their ground state (4 atoms, 100 k-points, further k-points of its own for the field's response): 18 s on 4 vCPUs (AMD EPYC).", "Together these used 2.3 vCPU-minutes."]}}